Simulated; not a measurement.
{"formula": "Cs2LiNp3S8", "space_group": "P1", "property": "magnetic ground state among collinear orders", "method": {"name": "r²SCAN+rVV10", "program": "dft", "known_error": "On compounds of Ce, Yb and the actinides in our tests, it told rightly whether a magnet has a net moment or is an antiferromagnet in 29 of 41, and gave moments to 30 of 43 that have no magnetic order."}, "notes": ["The moments are spins alone, and a site's is that within a sphere whose radius is about 0.4 of its atom's shortest bond.", "A label such as Np1 counts that element's sites, in the structure's order.", "The values with spin–orbit coupling rest on a further run, with no atom moved and the spins started along c. All the others leave it out. A small change in an actinide's spin doesn't show that the coupling matters little.", "A partly filled 5f shell has several states in r²SCAN, and a calculation can end in one that is up to 0.1 eV per atom above the lowest, with another gap and another ranking of the magnetic orders. An order of the 5f electrons can distort a crystal far more here than it really does: in our tests it strained a cubic one by 3.5%.", "The moments on neptunium are the spins alone, without the orbital moment, which opposes the spin and is usually as large or larger. The real moments on neptunium, and their order, may be quite different, or they may vanish.", "r²SCAN puts the filled 5f levels of neptunium too high and the empty ones too low, so the real gap may be much wider than r²SCAN's."], "caution": "Some of these results are doubtful; see the notes after them.", "values": {"magnetic_order": "ferromagnetic", "kind_of_order_is_decided_in_this_method": false, "net_moment_μB_per_formula_unit": 8.0, "magnetisation_T": 0.21, "site_moments_μB": {"Np1": 2.9, "Np2": 2.47, "Np3": 2.89, "S8": -0.08, "S5": -0.09, "S6": -0.14, "S2": -0.1, "S1": -0.12, "S7": -0.16, "S3": -0.1, "S4": -0.12}, "with_spin_orbit": {"sizes_of_spin_moments_μB": {"Np": {"from": 2.27, "to": 2.73}, "S": 0.1}, "net_spin_moment_μB_per_formula_unit": 7.62}, "without_it_on_the_same_k_points": {"sizes_of_spin_moments_μB": {"Np": {"from": 2.47, "to": 2.9}, "S": 0.11}, "net_spin_moment_μB_per_formula_unit": 8.0}}, "structure": {"cell": {"a": 7.929, "b": 7.943, "c": 8.476, "alpha": 89.88, "beta": 76.59, "gamma": 60.14}, "sites": [["Cs", "1a", 0, 0, 0], ["Cs", "1a", 0.3147, 0.3442, 0.0047], ["Li", "1a", 0.1508, 0.4243, 0.5098], ["Np", "1a", 0.1635, 0.9187, 0.4909], ["Np", "1a", 0.6594, 0.4224, 0.4969], ["Np", "1a", 0.6595, 0.9181, 0.4971], ["S", "1a", 0.0369, 0.2271, 0.3259], ["S", "1a", 0.0451, 0.7311, 0.3273], ["S", "1a", 0.2739, 0.1076, 0.6649], ["S", "1a", 0.2817, 0.6169, 0.6663], ["S", "1a", 0.5555, 0.7206, 0.3167], ["S", "1a", 0.5658, 0.2249, 0.3267], ["S", "1a", 0.7498, 0.6164, 0.6683], ["S", "1a", 0.7679, 0.1177, 0.6742]], "relaxed_in": "r²SCAN+rVV10", "starting_structure": "a calculated one from the Alexandria database"}, "ground_state": {"method": "r²SCAN+rVV10", "program": "dft", "energy_above_hull_meV_per_atom": 75}, "notes_on_the_results": {"notes": ["Opposed spins lay about as low or lower in the rougher runs, and that order may not have been relaxed in the structure by which parallel spins then gained, so the kind of order isn't decided.", "By their coarse meshes of k-points, the list's energies can be several meV off.", "The runs in the list of orders had another structure, spin state or filling of the orbitals than the ground state, so their energies don't measure the coupling of its spins.", "The crystal's relaxation began in space group R3m with 14 atoms in the primitive cell, and didn't keep that symmetry.", "This is the lowest state found from 14 collinear starts. The list's distances and energies, per Np, are from rougher runs with fewer k-points, on one structure from earlier in the search, far from the final one. One opposed order ends in a cell of another shape, which differs from this one by a strain of up to 25%, and lies 27 meV per Np above this state. That isn't a coupling of the spins. The list leaves out further states, from +18.6 up. In the list, the states at 0, +0.2 and +14.1 are metals.", "Parallel spins gain 139 meV per Np by a distortion that changes the crystal's symmetry, to which an opposed order led. Much of that gain may come from another filling of the f orbitals, and not from the atoms' moves."]}}